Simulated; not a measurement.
{"material": "Mo in Ti", "family": "solutes and basal stacking faults in ruthenium and titanium", "design": {"metal": "Ti", "solute": "Mo"}, "subject": "A solute's effect on the basal stacking fault I₂ of an hcp metal", "method": "The DFT code: r²SCAN with PAW at 420 eV and Gaussian smearing of 0.2 eV, extrapolated to none. Periodic stacks of six basal layers of four atoms, with and without the intrinsic fault I₂, have their atoms relaxed in a fixed cell, on a mesh of 17×17×6 k-points in Ru and 15×15×6 in Ti. A solute's volume comes from the stress in a crystal of 96 atoms, which the learned potential PET-OMat (for Ru) or PET-MAD (for Ti) relaxes first. V, Cr, Mn, Fe and Co are given a starting spin. If that potential finds that a rattle lowers any stack with the solute, all four start from its rattled minima, on a coarser mesh.", "check_against_measurements": {"summary": "No measured slope was found for any hcp metal, so the checks are on others. Five solutes' slopes in Cu and Ag were off by 60% of their size, and the ratio between two pure fcc metals' faults by about 30%. A sixth slope, of Mg in Al (Kritzinger 1967), whose measured change is within its own error, was missed by 36 mJ/m² for each at.%. The one hcp metal with a measured fault, Co, came out with the wrong sign (−75 mJ/m², against 27, Korner 1983), and so isn't offered.", "properties": {"slope of the stacking-fault energy": {"bar": "unchecked", "least_change_taken_as_resolved": "20 mJ/m² per at.%"}}}, "limits": "All is at 0 K. The solute takes the place of a metal atom and lies at random, so it doesn't gather at the fault, and whether it would dissolve or precipitate isn't tested. Each solute has six images of itself two bond lengths away in its layer, with their spins parallel, and the slope is that between 0 and 4.2 at.%. A solute with spin starts from one state in each cell, and no lower one is sought.", "values": [{"property": "volume that one dissolved atom adds", "value": -2.28, "unit": "Å³"}, {"property": "stacking-fault energy of the pure metal", "value": 349.498, "unit": "mJ/m²"}, {"property": "slope of the stacking-fault energy", "value": -16.94, "unit": "mJ/m² per at.%"}], "report": "Ti is hcp here, with a = 2.935 Å, c = 4.637 Å and a bulk modulus of 118 GPa.\nIn the grain, Mo (in place of one Ti, 12 neighbours at 2.72–3.09 Å and the next at 3.81) changes the volume by -2.28 Å³, or -13% of one Ti atom's. The learned potential PET-MAD relaxed that cell, and r²SCAN relaxed it further.\nAt 0 K, the intrinsic stacking fault of pure Ti costs 349.5 mJ/m². With Mo as a quarter of the first, second or third layer from the fault, it costs 220.5, 284.2 or 332.0. Their mean, 278.9, stands for a random solution of 4.2 at.%, at that solution's own volume, so each at.% changes the fault's energy by -16.94 mJ/m².\nIn the learned potential PET-MAD a rattle lowers at least one of the stacks with Mo, so DFT relaxed all four from that potential's rattled minima. Mo ends 0.31 Å from the centre of its neighbours with no fault, and 0.01, 0.33 and 0.30 Å with one.", "cells": [{"cell": "clean grain", "k_mesh": [5, 5, 4], "energy_eV": -240419.26746947475, "stress_GPa": [[-0.0823, -0.0, 0.0], [-0.0, -0.0823, 0.0], [0.0, 0.0, -0.0944]], "total_site_moment_bohr_magnetons": 0.0, "start_made_by": "the ideal lattice", "start_angstrom": {"symbols": ["Ti", "Ti", "Ti", "Ti", "Ti", "Ti", "Ti", "Ti", "Ti", "Ti", "Ti", "Ti", "Ti", "Ti", "Ti", "Ti", "Ti", "Ti", "Ti", "Ti", "Ti", "Ti", "Ti", "Ti", "Ti", "Ti", "Ti", "Ti", "Ti", "Ti", "Ti", "Ti", "Ti", "Ti", "Ti", "Ti", "Ti", "Ti", "Ti", "Ti", "Ti", "Ti", "Ti", "Ti", "Ti", "Ti", "Ti", "Ti", "Ti", "Ti", "Ti", "Ti", "Ti", "Ti", "Ti", "Ti", "Ti", "Ti", "Ti", "Ti", "Ti", "Ti", "Ti", "Ti", "Ti", "Ti", "Ti", "Ti", "Ti", "Ti", "Ti", "Ti", "Ti", "Ti", "Ti", "Ti", "Ti", "Ti", "Ti", "Ti", "Ti", "Ti", "Ti", "Ti", "Ti", "Ti", "Ti", "Ti", "Ti", "Ti", "Ti", "Ti", "Ti", "Ti", "Ti", "Ti"], "cell": [[11.7404, 0.0, 0.0], [-5.8702, 10.167485, 0.0], [0.0, 0.0, 13.9107]], "positions": [[0.0, 0.0, 0.0], [0.0, 1.694581, 2.31845], [0.0, 0.0, 4.6369], [0.0, 1.694581, 6.95535], [0.0, 0.0, 9.2738], [0.0, 1.694581, 11.59225], [-1.46755, 2.541871, 0.0], [-1.46755, 4.236452, 2.31845], [-1.46755, 2.541871, 4.6369], [-1.46755, 4.236452, 6.95535], [-1.46755, 2.541871, 9.2738], [-1.46755, 4.236452, 11.59225], [-2.9351, 5.083742, 0.0], [-2.9351, 6.778323, 2.31845], [-2.9351, 5.083742, 4.6369], [-2.9351, 6.778323, 6.95535], [-2.9351, 5.083742, 9.2738], [-2.9351, 6.778323, 11.59225], [-4.40265, 7.625613, 0.0], [-4.40265, 9.320194, 2.31845], [-4.40265, 7.625613, 4.6369], [-4.40265, 9.320194, 6.95535], [-4.40265, 7.625613, 9.2738], [-4.40265, 9.320194, 11.59225], [2.9351, 0.0, 0.0], [2.9351, 1.694581, 2.31845], [2.9351, 0.0, 4.6369], [2.9351, 1.694581, 6.95535], [2.9351, 0.0, 9.2738], [2.9351, 1.694581, 11.59225], [1.46755, 2.541871, 0.0], [1.46755, 4.236452, 2.31845], [1.46755, 2.541871, 4.6369], [1.46755, 4.236452, 6.95535], [1.46755, 2.541871, 9.2738], [1.46755, 4.236452, 11.59225], [0.0, 5.083742, 0.0], [0.0, 6.778323, 2.31845], [0.0, 5.083742, 4.6369], [0.0, 6.778323, 6.95535], [0.0, 5.083742, 9.2738], [0.0, 6.778323, 11.59225], [-1.46755, 7.625613, 0.0], [-1.46755, 9.320194, 2.31845], [-1.46755, 7.625613, 4.6369], [-1.46755, 9.320194, 6.95535], [-1.46755, 7.625613, 9.2738], [-1.46755, 9.320194, 11.59225], [5.8702, 0.0, 0.0], [5.8702, 1.694581, 2.31845], [5.8702, 0.0, 4.6369], [5.8702, 1.694581, 6.95535], [5.8702, 0.0, 9.2738], [5.8702, 1.694581, 11.59225], [4.40265, 2.541871, 0.0], [4.40265, 4.236452, 2.31845], [4.40265, 2.541871, 4.6369], [4.40265, 4.236452, 6.95535], [4.40265, 2.541871, 9.2738], [4.40265, 4.236452, 11.59225], [2.9351, 5.083742, 0.0], [2.9351, 6.778323, 2.31845], [2.9351, 5.083742, 4.6369], [2.9351, 6.778323, 6.95535], [2.9351, 5.083742, 9.2738], [2.9351, 6.778323, 11.59225], [1.46755, 7.625613, 0.0], [1.46755, 9.320194, 2.31845], [1.46755, 7.625613, 4.6369], [1.46755, 9.320194, 6.95535], [1.46755, 7.625613, 9.2738], [1.46755, 9.320194, 11.59225], [8.8053, 0.0, 0.0], [8.8053, 1.694581, 2.31845], [8.8053, 0.0, 4.6369], [8.8053, 1.694581, 6.95535], [8.8053, 0.0, 9.2738], [8.8053, 1.694581, 11.59225], [7.33775, 2.541871, 0.0], [7.33775, 4.236452, 2.31845], [7.33775, 2.541871, 4.6369], [7.33775, 4.236452, 6.95535], [7.33775, 2.541871, 9.2738], [7.33775, 4.236452, 11.59225], [5.8702, 5.083742, 0.0], [5.8702, 6.778323, 2.31845], [5.8702, 5.083742, 4.6369], [5.8702, 6.778323, 6.95535], [5.8702, 5.083742, 9.2738], [5.8702, 6.778323, 11.59225], [4.40265, 7.625613, 0.0], [4.40265, 9.320194, 2.31845], [4.40265, 7.625613, 4.6369], [4.40265, 9.320194, 6.95535], [4.40265, 7.625613, 9.2738], [4.40265, 9.320194, 11.59225]]}, "relaxed_by_dft_angstrom": {"symbols": ["Ti", "Ti", "Ti", "Ti", "Ti", "Ti", "Ti", "Ti", "Ti", "Ti", "Ti", "Ti", "Ti", "Ti", "Ti", "Ti", "Ti", "Ti", "Ti", "Ti", "Ti", "Ti", "Ti", "Ti", "Ti", "Ti", "Ti", "Ti", "Ti", "Ti", "Ti", "Ti", "Ti", "Ti", "Ti", "Ti", "Ti", "Ti", "Ti", "Ti", "Ti", "Ti", "Ti", "Ti", "Ti", "Ti", "Ti", "Ti", "Ti", "Ti", "Ti", "Ti", "Ti", "Ti", "Ti", "Ti", "Ti", "Ti", "Ti", "Ti", "Ti", "Ti", "Ti", "Ti", "Ti", "Ti", "Ti", "Ti", "Ti", "Ti", "Ti", "Ti", "Ti", "Ti", "Ti", "Ti", "Ti", "Ti", "Ti", "Ti", "Ti", "Ti", "Ti", "Ti", "Ti", "Ti", "Ti", "Ti", "Ti", "Ti", "Ti", "Ti", "Ti", "Ti", "Ti", "Ti"], "cell": [[11.7404, 0.0, 0.0], [-5.8702, 10.167485, 0.0], [0.0, 0.0, 13.9107]], "positions": [[-0.0, -0.0, -0.0], [0.0, 1.694581, 2.31845], [-0.0, -0.0, 4.6369], [0.0, 1.694581, 6.95535], [-0.0, -0.0, 9.2738], [0.0, 1.694581, 11.59225], [-1.46755, 2.541871, -0.0], [-1.46755, 4.236452, 2.31845], [-1.46755, 2.541871, 4.6369], [-1.46755, 4.236452, 6.95535], [-1.46755, 2.541871, 9.2738], [-1.46755, 4.236452, 11.59225], [-2.9351, 5.083742, -0.0], [-2.9351, 6.778323, 2.31845], [-2.9351, 5.083742, 4.6369], [-2.9351, 6.778323, 6.95535], [-2.9351, 5.083742, 9.2738], [-2.9351, 6.778323, 11.59225], [-4.40265, 7.625613, -0.0], [-4.40265, 9.320194, 2.31845], [-4.40265, 7.625613, 4.6369], [-4.40265, 9.320194, 6.95535], [-4.40265, 7.625613, 9.2738], [-4.40265, 9.320194, 11.59225], [2.9351, -0.0, -0.0], [2.9351, 1.694581, 2.31845], [2.9351, -0.0, 4.6369], [2.9351, 1.694581, 6.95535], [2.9351, -0.0, 9.2738], [2.9351, 1.694581, 11.59225], [1.46755, 2.541871, -0.0], [1.46755, 4.236452, 2.31845], [1.46755, 2.541871, 4.6369], [1.46755, 4.236452, 6.95535], [1.46755, 2.541871, 9.2738], [1.46755, 4.236452, 11.59225], [-0.0, 5.083742, -0.0], [-0.0, 6.778323, 2.31845], [-0.0, 5.083742, 4.6369], [-0.0, 6.778323, 6.95535], [-0.0, 5.083742, 9.2738], [-0.0, 6.778323, 11.59225], [-1.46755, 7.625613, -0.0], [-1.46755, 9.320194, 2.31845], [-1.46755, 7.625613, 4.6369], [-1.46755, 9.320194, 6.95535], [-1.46755, 7.625613, 9.2738], [-1.46755, 9.320194, 11.59225], [5.8702, -0.0, -0.0], [5.8702, 1.694581, 2.31845], [5.8702, -0.0, 4.6369], [5.8702, 1.694581, 6.95535], [5.8702, -0.0, 9.2738], [5.8702, 1.694581, 11.59225], [4.40265, 2.541871, -0.0], [4.40265, 4.236452, 2.31845], [4.40265, 2.541871, 4.6369], [4.40265, 4.236452, 6.95535], [4.40265, 2.541871, 9.2738], [4.40265, 4.236452, 11.59225], [2.9351, 5.083742, -0.0], [2.9351, 6.778323, 2.31845], [2.9351, 5.083742, 4.6369], [2.9351, 6.778323, 6.95535], [2.9351, 5.083742, 9.2738], [2.9351, 6.778323, 11.59225], [1.46755, 7.625613, -0.0], [1.46755, 9.320194, 2.31845], [1.46755, 7.625613, 4.6369], [1.46755, 9.320194, 6.95535], [1.46755, 7.625613, 9.2738], [1.46755, 9.320194, 11.59225], [8.8053, -0.0, -0.0], [8.8053, 1.694581, 2.31845], [8.8053, -0.0, 4.6369], [8.8053, 1.694581, 6.95535], [8.8053, -0.0, 9.2738], [8.8053, 1.694581, 11.59225], [7.33775, 2.541871, -0.0], [7.33775, 4.236452, 2.31845], [7.33775, 2.541871, 4.6369], [7.33775, 4.236452, 6.95535], [7.33775, 2.541871, 9.2738], [7.33775, 4.236452, 11.59225], [5.8702, 5.083742, -0.0], [5.8702, 6.778323, 2.31845], [5.8702, 5.083742, 4.6369], [5.8702, 6.778323, 6.95535], [5.8702, 5.083742, 9.2738], [5.8702, 6.778323, 11.59225], [4.40265, 7.625613, -0.0], [4.40265, 9.320194, 2.31845], [4.40265, 7.625613, 4.6369], [4.40265, 9.320194, 6.95535], [4.40265, 7.625613, 9.2738], [4.40265, 9.320194, 11.59225]]}}, {"cell": "grain with one Mo", "site": "in place of one Ti, 12 neighbours at 2.72–3.09 Å and the next at 3.81", "energy_from_the_grain_eV": 0.0, "k_mesh": [5, 5, 4], "energy_eV": -242881.92209839835, "stress_GPa": [[0.2439, 0.2922, -0.0], [0.2922, -0.0935, -0.0], [-0.0, -0.0, 0.0746]], "total_site_moment_bohr_magnetons": 0.0, "start_made_by": "relaxation in the learned potential PET-MAD", "start_angstrom": {"symbols": ["Mo", "Ti", "Ti", "Ti", "Ti", "Ti", "Ti", "Ti", "Ti", "Ti", "Ti", "Ti", "Ti", "Ti", "Ti", "Ti", "Ti", "Ti", "Ti", "Ti", "Ti", "Ti", "Ti", "Ti", "Ti", "Ti", "Ti", "Ti", "Ti", "Ti", "Ti", "Ti", "Ti", "Ti", "Ti", "Ti", "Ti", "Ti", "Ti", "Ti", "Ti", "Ti", "Ti", "Ti", "Ti", "Ti", "Ti", "Ti", "Ti", "Ti", "Ti", "Ti", "Ti", "Ti", "Ti", "Ti", "Ti", "Ti", "Ti", "Ti", "Ti", "Ti", "Ti", "Ti", "Ti", "Ti", "Ti", "Ti", "Ti", "Ti", "Ti", "Ti", "Ti", "Ti", "Ti", "Ti", "Ti", "Ti", "Ti", "Ti", "Ti", "Ti", "Ti", "Ti", "Ti", "Ti", "Ti", "Ti", "Ti", "Ti", "Ti", "Ti", "Ti", "Ti", "Ti", "Ti"], "cell": [[11.7404, 0.0, 0.0], [-5.8702, 10.167485, 0.0], [0.0, 0.0, 13.9107]], "positions": [[0.041083, 0.02707, 0.004883], [-0.007765, 1.673004, 2.318486], [0.002372, 0.00472, 4.648039], [-0.003104, 1.704338, 6.960233], [0.002372, 0.00472, 9.272427], [-0.007765, 1.673004, 11.60198], [-1.447577, 2.518884, 0.004883], [-1.46359, 4.236886, 2.318221], [-1.467644, 2.547561, 4.641018], [-1.471226, 4.240687, 6.960233], [-1.467644, 2.547561, 9.279448], [-1.46359, 4.236886, 11.602245], [-2.938192, 5.085308, 0.004883], [-2.935647, 6.786563, 2.318221], [-2.936099, 5.086517, 4.636906], [-2.936172, 6.778048, 6.960233], [-2.936099, 5.086517, 9.28356], [-2.935647, 6.786563, 11.602245], [-4.415473, 7.659431, 0.004883], [-4.428121, 9.329285, 2.318486], [-4.400672, 7.627714, 4.641018], [-4.398654, 9.317655, 6.960233], [-4.400672, 7.627714, 9.279448], [-4.428121, 9.329285, 11.60198], [2.909501, 0.004823, 0.004883], [2.94021, 1.700882, 2.325286], [2.935861, 0.000133, 4.6402], [2.925904, 1.692622, 6.960233], [2.935861, 0.000133, 9.280266], [2.94021, 1.700882, 11.59518], [1.456026, 2.522317, 0.004883], [1.463078, 4.236111, 2.318342], [1.465143, 2.54749, 4.6402], [1.467723, 4.239486, 6.960233], [1.465143, 2.54749, 9.280266], [1.463078, 4.236111, 11.602124], [0.002804, 5.093116, 0.004883], [0.005809, 6.785028, 2.320486], [-0.001052, 5.088045, 4.641152], [0.000911, 6.7822, 6.960233], [-0.001052, 5.088045, 9.279314], [0.005809, 6.785028, 11.59998], [-1.460932, 7.628382, 0.004883], [-1.472984, 9.321519, 2.318342], [-1.467252, 7.627578, 4.641152], [-1.467738, 9.323854, 6.960233], [-1.467252, 7.627578, 9.279314], [-1.472984, 9.321519, 11.602124], [5.880037, 0.006933, 0.004883], [5.864105, 1.6999, 2.324988], [5.871856, -0.000669, 4.636889], [5.865975, 1.694566, 6.960233], [5.871856, -0.000669, 9.283577], [5.864105, 1.6999, 11.595478], [4.396425, 2.541628, 0.004883], [4.401307, 4.233541, 2.324988], [4.398301, 2.542712, 4.644951], [4.397623, 4.237828, 6.960233], [4.398301, 2.542712, 9.275515], [4.401307, 4.233541, 11.595478], [2.943121, 5.093822, 0.004883], [2.944607, 6.790946, 2.316612], [2.932446, 5.090538, 4.636889], [2.936194, 6.779871, 6.960233], [2.932446, 5.090538, 9.283577], [2.944607, 6.790946, 11.603854], [1.479174, 7.635676, 0.004883], [1.480333, 9.327144, 2.316612], [1.469493, 7.630086, 4.640367], [1.466535, 9.325395, 6.960233], [1.469493, 7.630086, 9.280099], [1.480333, 9.327144, 11.603854], [8.864488, 0.014491, 0.004883], [8.787631, 1.709766, 2.329074], [8.80799, 0.002745, 4.640305], [8.807004, 1.695683, 6.960233], [8.80799, 0.002745, 9.280161], [8.787631, 1.709766, 11.591392], [7.345819, 2.539333, 0.004883], [7.332522, 4.236785, 2.324116], [7.333983, 2.544201, 4.646505], [7.337216, 4.239495, 6.960233], [7.333983, 2.544201, 9.273961], [7.332522, 4.236785, 11.59635], [5.869134, 5.097027, 0.004883], [5.871614, 6.760456, 2.329074], [5.867432, 5.084342, 4.646505], [5.869104, 6.784275, 6.960233], [5.867432, 5.084342, 9.273961], [5.871614, 6.760456, 11.591392], [4.441891, 7.674653, 0.004883], [4.429307, 9.338936, 2.321638], [4.40347, 7.631598, 4.640305], [4.39712, 9.320353, 6.960233], [4.40347, 7.631598, 9.280161], [4.429307, 9.338936, 11.598828]]}, "relaxed_by_dft_angstrom": {"symbols": ["Mo", "Ti", "Ti", "Ti", "Ti", "Ti", "Ti", "Ti", "Ti", "Ti", "Ti", "Ti", "Ti", "Ti", "Ti", "Ti", "Ti", "Ti", "Ti", "Ti", "Ti", "Ti", "Ti", "Ti", "Ti", "Ti", "Ti", "Ti", "Ti", "Ti", "Ti", "Ti", "Ti", "Ti", "Ti", "Ti", "Ti", "Ti", "Ti", "Ti", "Ti", "Ti", "Ti", "Ti", "Ti", "Ti", "Ti", "Ti", "Ti", "Ti", "Ti", "Ti", "Ti", "Ti", "Ti", "Ti", "Ti", "Ti", "Ti", "Ti", "Ti", "Ti", "Ti", "Ti", "Ti", "Ti", "Ti", "Ti", "Ti", "Ti", "Ti", "Ti", "Ti", "Ti", "Ti", "Ti", "Ti", "Ti", "Ti", "Ti", "Ti", "Ti", "Ti", "Ti", "Ti", "Ti", "Ti", "Ti", "Ti", "Ti", "Ti", "Ti", "Ti", "Ti", "Ti", "Ti"], "cell": [[11.7404, 0.0, 0.0], [-5.8702, 10.167485, 0.0], [0.0, 0.0, 13.9107]], "positions": [[0.251487, 0.148547, 0.004883], [-0.038984, 1.684791, 2.309036], [-3.1e-05, 0.003333, 4.635366], [-0.003856, 1.706135, 6.960233], [-3.1e-05, 0.003333, 9.2851], [-0.038984, 1.684791, 11.61143], [-1.495223, 2.544903, 0.004883], [-1.463288, 4.244371, 2.317035], [-1.473153, 2.552556, 4.645393], [-1.475859, 4.246472, 6.960233], [-1.473153, 2.552556, 9.275073], [-1.463288, 4.244371, 11.603431], [-2.935036, 5.08713, 0.004883], [-2.929014, 6.783081, 2.317035], [-2.948941, 5.079102, 4.630311], [-2.933479, 6.771145, 6.960233], [-2.948941, 5.079102, 9.290155], [-2.929014, 6.783081, 11.603431], [-4.416763, 7.605159, 0.004883], [-4.433523, 9.296355, 2.309036], [-4.3991, 7.620446, 4.645393], [-4.397474, 9.316105, 6.960233], [-4.3991, 7.620446, 9.275073], [-4.433523, 9.296355, 11.61143], [2.966235, -0.034465, 0.004883], [2.893159, 1.673717, 2.289688], [2.934818, -0.000441, 4.63178], [2.915451, 1.686588, 6.960233], [2.934818, -0.000441, 9.288686], [2.893159, 1.673717, 11.630778], [1.450368, 2.591094, 0.004883], [1.463536, 4.252811, 2.329556], [1.464125, 2.546874, 4.63178], [1.466071, 4.234696, 6.960233], [1.464125, 2.546874, 9.288686], [1.463536, 4.252811, 11.59091], [0.005279, 5.097101, 0.004883], [0.011546, 6.788341, 2.317408], [-0.00629, 5.092227, 4.643459], [0.011813, 6.788494, 6.960233], [-0.00629, 5.092227, 9.277007], [0.011546, 6.788341, 11.603058], [-1.456244, 7.628533, 0.004883], [-1.458292, 9.313566, 2.329556], [-1.466249, 7.620951, 4.643459], [-1.472712, 9.324819, 6.960233], [-1.466249, 7.620951, 9.277007], [-1.458292, 9.313566, 11.59091], [5.891507, 0.003802, 0.004883], [5.842757, 1.692698, 2.326163], [5.881993, -0.003705, 4.638951], [5.853643, 1.69597, 6.960233], [5.881993, -0.003705, 9.281515], [5.842757, 1.692698, 11.594303], [4.400484, 2.543972, 0.004883], [4.384396, 4.218654, 2.326163], [4.374179, 2.528785, 4.634949], [4.392672, 4.226445, 6.960233], [4.374179, 2.528785, 9.285517], [4.384396, 4.218654, 11.594303], [2.946144, 5.10532, 0.004883], [2.95658, 6.795108, 2.306856], [2.934886, 5.100835, 4.638951], [2.937723, 6.78447, 6.960233], [2.934886, 5.100835, 9.281515], [2.95658, 6.795108, 11.61361], [1.503444, 7.649689, 0.004883], [1.489924, 9.335431, 2.306856], [1.472299, 7.631707, 4.631908], [1.471282, 9.324419, 6.960233], [1.472299, 7.631707, 9.288558], [1.489924, 9.335431, 11.61361], [8.899457, 0.048834, 0.004883], [8.768562, 1.715905, 2.344748], [8.813449, 0.001541, 4.637098], [8.798595, 1.694799, 6.960233], [8.813449, 0.001541, 9.283368], [8.768562, 1.715905, 11.575718], [7.333569, 2.525191, 0.004883], [7.324343, 4.232063, 2.311105], [7.317246, 2.546178, 4.648671], [7.339, 4.240525, 6.960233], [7.317246, 2.546178, 9.271795], [7.324343, 4.232063, 11.609361], [5.850762, 5.093488, 0.004883], [5.867396, 6.740872, 2.344748], [5.860776, 5.068858, 4.648671], [5.864135, 6.777434, 6.960233], [5.860776, 5.068858, 9.271795], [5.867396, 6.740872, 11.575718], [4.489118, 7.687766, 0.004883], [4.438228, 9.344087, 2.323433], [4.405157, 7.636927, 4.637098], [4.40126, 9.322743, 6.960233], [4.405157, 7.636927, 9.283368], [4.438228, 9.344087, 11.597033]]}}, {"cell": "close-packed stack, pure, with no fault", "k_mesh": [15, 15, 6], "energy_eV": -60104.81700104462, "stress_GPa": [[-0.0911, -0.0, 0.0], [-0.0, -0.0911, 0.0], [0.0, 0.0, -0.0926]], "total_site_moment_bohr_magnetons": 0.0, "start_made_by": "the ideal lattice", "start_angstrom": {"symbols": ["Ti", "Ti", "Ti", "Ti", "Ti", "Ti", "Ti", "Ti", "Ti", "Ti", "Ti", "Ti", "Ti", "Ti", "Ti", "Ti", "Ti", "Ti", "Ti", "Ti", "Ti", "Ti", "Ti", "Ti"], "cell": [[5.87, 0.0, 0.0], [2.935, 5.083569, 0.0], [0.0, 0.0, 13.911]], "positions": [[0.0, 0.0, 0.0], [7.3375, 4.236308, 2.3185], [1.4675, 2.541785, 0.0], [5.87, 1.694523, 2.3185], [2.935, 0.0, 0.0], [4.4025, 4.236308, 2.3185], [4.4025, 2.541785, 0.0], [2.935, 1.694523, 2.3185], [0.0, 0.0, 4.637], [7.3375, 4.236308, 6.9555], [1.4675, 2.541785, 4.637], [5.87, 1.694523, 6.9555], [2.935, 0.0, 4.637], [4.4025, 4.236308, 6.9555], [4.4025, 2.541785, 4.637], [2.935, 1.694523, 6.9555], [0.0, 0.0, 9.274], [7.3375, 4.236308, 11.5925], [1.4675, 2.541785, 9.274], [5.87, 1.694523, 11.5925], [2.935, 0.0, 9.274], [4.4025, 4.236308, 11.5925], [4.4025, 2.541785, 9.274], [2.935, 1.694523, 11.5925]]}, "relaxed_by_dft_angstrom": {"symbols": ["Ti", "Ti", "Ti", "Ti", "Ti", "Ti", "Ti", "Ti", "Ti", "Ti", "Ti", "Ti", "Ti", "Ti", "Ti", "Ti", "Ti", "Ti", "Ti", "Ti", "Ti", "Ti", "Ti", "Ti"], "cell": [[5.87, 0.0, 0.0], [2.935, 5.083569, 0.0], [0.0, 0.0, 13.911]], "positions": [[-0.0, 0.0, 0.0], [7.3375, 4.236308, 2.3185], [1.4675, 2.541785, 0.0], [5.87, 1.694523, 2.3185], [2.935, 0.0, 0.0], [4.4025, 4.236308, 2.3185], [4.4025, 2.541785, 0.0], [2.935, 1.694523, 2.3185], [-0.0, 0.0, 4.637], [7.3375, 4.236308, 6.9555], [1.4675, 2.541785, 4.637], [5.87, 1.694523, 6.9555], [2.935, 0.0, 4.637], [4.4025, 4.236308, 6.9555], [4.4025, 2.541785, 4.637], [2.935, 1.694523, 6.9555], [-0.0, 0.0, 9.274], [7.3375, 4.236308, 11.5925], [1.4675, 2.541785, 9.274], [5.87, 1.694523, 11.5925], [2.935, 0.0, 9.274], [4.4025, 4.236308, 11.5925], [4.4025, 2.541785, 9.274], [2.935, 1.694523, 11.5925]]}}, {"cell": "close-packed stack, pure, with a fault", "k_mesh": [15, 15, 6], "energy_eV": -60104.166062664975, "stress_GPa": [[0.0061, 0.0, -0.0003], [0.0, 0.0061, 0.0002], [-0.0003, 0.0002, -1.2946]], "total_site_moment_bohr_magnetons": 0.0, "start_made_by": "the ideal lattice", "start_angstrom": {"symbols": ["Ti", "Ti", "Ti", "Ti", "Ti", "Ti", "Ti", "Ti", "Ti", "Ti", "Ti", "Ti", "Ti", "Ti", "Ti", "Ti", "Ti", "Ti", "Ti", "Ti", "Ti", "Ti", "Ti", "Ti"], "cell": [[5.87, 0.0, 0.0], [2.935, 5.083569, 0.0], [-1.4675, 0.847262, 13.911]], "positions": [[0.0, 0.0, 0.0], [7.3375, 4.236308, 2.3185], [1.4675, 2.541785, 0.0], [5.87, 1.694523, 2.3185], [2.935, 0.0, 0.0], [4.4025, 4.236308, 2.3185], [4.4025, 2.541785, 0.0], [2.935, 1.694523, 2.3185], [2.935, 5.083569, 4.637], [1.4675, 4.236308, 6.9555], [1.4675, 2.541785, 4.637], [-0.0, 1.694523, 6.9555], [5.87, 5.083569, 4.637], [4.4025, 4.236308, 6.9555], [4.4025, 2.541785, 4.637], [2.935, 1.694523, 6.9555], [2.935, 5.083569, 9.274], [1.4675, 4.236308, 11.5925], [1.4675, 2.541785, 9.274], [-0.0, 1.694523, 11.5925], [5.87, 5.083569, 9.274], [4.4025, 4.236308, 11.5925], [4.4025, 2.541785, 9.274], [2.935, 1.694523, 11.5925]]}, "relaxed_by_dft_angstrom": {"symbols": ["Ti", "Ti", "Ti", "Ti", "Ti", "Ti", "Ti", "Ti", "Ti", "Ti", "Ti", "Ti", "Ti", "Ti", "Ti", "Ti", "Ti", "Ti", "Ti", "Ti", "Ti", "Ti", "Ti", "Ti"], "cell": [[5.87, 0.0, 0.0], [2.935, 5.083569, 0.0], [-1.4675, 0.847262, 13.911]], "positions": [[0.000113, -6.5e-05, 0.008602], [7.337815, 4.236126, 2.331054], [1.467613, 2.541719, 0.008602], [5.870315, 1.694342, 2.331054], [2.935113, -6.5e-05, 0.008602], [4.402815, 4.236126, 2.331054], [4.402613, 2.541719, 0.008602], [2.935315, 1.694342, 2.331054], [2.935317, 5.083386, 4.650367], [1.467183, 4.236491, 6.942133], [1.467817, 2.541601, 4.650367], [-0.000317, 1.694707, 6.942133], [5.870317, 5.083386, 4.650367], [4.402183, 4.236491, 6.942133], [4.402817, 2.541601, 4.650367], [2.934683, 1.694707, 6.942133], [2.934685, 5.083751, 9.261446], [1.467387, 4.236373, 11.583898], [1.467185, 2.541966, 9.261446], [-0.000113, 1.694589, 11.583898], [5.869685, 5.083751, 9.261446], [4.402387, 4.236373, 11.583898], [4.402185, 2.541966, 9.261446], [2.934887, 1.694589, 11.583898]]}}, {"cell": "close-packed stack, one Mo, with no fault", "k_mesh": [11, 11, 5], "energy_eV": -62567.482379568544, "stress_GPa": [[0.7236, 1.0432, -0.0], [1.0432, -0.4239, -0.0], [-0.0, -0.0, -0.2994]], "total_site_moment_bohr_magnetons": 0.0, "start_made_by": "relaxation in the learned potential PET-MAD", "start_angstrom": {"symbols": ["Mo", "Ti", "Ti", "Ti", "Ti", "Ti", "Ti", "Ti", "Ti", "Ti", "Ti", "Ti", "Ti", "Ti", "Ti", "Ti", "Ti", "Ti", "Ti", "Ti", "Ti", "Ti", "Ti", "Ti"], "cell": [[5.86, 0.0, 0.0], [2.93, 5.074909, 0.0], [0.0, 0.0, 13.884]], "positions": [[0.392387, 0.228022, 0.005037], [7.2985, 4.227175, 2.362703], [1.653099, 2.702554, 0.005037], [5.80945, 1.660827, 2.260915], [3.191533, 0.126452, 0.005037], [4.34624, 4.237687, 2.276356], [4.510275, 2.650146, 0.005037], [2.86644, 1.674359, 2.306738], [-0.053018, -0.016072, 4.620805], [7.254739, 4.206332, 6.947037], [1.396476, 2.516789, 4.630848], [5.783134, 1.672549, 6.947037], [2.872326, -0.0215, 4.632929], [4.325599, 4.205245, 6.947037], [4.334653, 2.521105, 4.62425], [2.85929, 1.673242, 6.947037], [-0.053018, -0.016072, 9.273268], [7.2985, 4.227175, 11.53137], [1.396476, 2.516789, 9.263225], [5.80945, 1.660827, 11.633158], [2.872326, -0.0215, 9.261145], [4.34624, 4.237687, 11.617717], [4.334653, 2.521105, 9.269823], [2.86644, 1.674359, 11.587335]]}, "relaxed_by_dft_angstrom": {"symbols": ["Mo", "Ti", "Ti", "Ti", "Ti", "Ti", "Ti", "Ti", "Ti", "Ti", "Ti", "Ti", "Ti", "Ti", "Ti", "Ti", "Ti", "Ti", "Ti", "Ti", "Ti", "Ti", "Ti", "Ti"], "cell": [[5.86, 0.0, 0.0], [2.93, 5.074909, 0.0], [0.0, 0.0, 13.884]], "positions": [[0.301535, 0.188596, 0.005037], [7.314196, 4.24181, 2.339271], [1.584026, 2.655039, 0.005037], [5.813967, 1.683813, 2.283371], [3.076565, 0.068309, 0.005037], [4.348835, 4.221472, 2.282734], [4.436333, 2.577738, 0.005037], [2.857682, 1.668184, 2.326509], [-0.030333, 0.000248, 4.609531], [7.291076, 4.226895, 6.947037], [1.423516, 2.538658, 4.63186], [5.819591, 1.690723, 6.947037], [2.895295, -0.010242, 4.632138], [4.358879, 4.221376, 6.947037], [4.353134, 2.530955, 4.621562], [2.891598, 1.686808, 6.947037], [-0.030333, 0.000248, 9.284542], [7.314196, 4.24181, 11.554802], [1.423516, 2.538658, 9.262214], [5.813967, 1.683813, 11.610703], [2.895295, -0.010242, 9.261936], [4.348835, 4.221472, 11.61134], [4.353134, 2.530955, 9.272511], [2.857682, 1.668184, 11.567564]]}}, {"cell": "close-packed stack, one Mo in layer 1 from a fault", "k_mesh": [11, 11, 5], "energy_eV": -62567.07310881348, "stress_GPa": [[0.2203, 0.0004, -0.0008], [0.0004, 0.2208, 0.0005], [-0.0008, 0.0005, -1.1761]], "total_site_moment_bohr_magnetons": 0.0, "start_made_by": "relaxation in the learned potential PET-MAD", "start_angstrom": {"symbols": ["Mo", "Ti", "Ti", "Ti", "Ti", "Ti", "Ti", "Ti", "Ti", "Ti", "Ti", "Ti", "Ti", "Ti", "Ti", "Ti", "Ti", "Ti", "Ti", "Ti", "Ti", "Ti", "Ti", "Ti"], "cell": [[5.86, 0.0, 0.0], [2.93, 5.074909, 0.0], [-1.465, 0.845818, 13.884]], "positions": [[0.009567, 0.013859, -0.019201], [7.322956, 4.257163, 2.287213], [1.470766, 2.553508, -0.016445], [5.851453, 1.708445, 2.287213], [2.937113, 0.016544, -0.013668], [4.378841, 4.257803, 2.286867], [4.401015, 2.552096, -0.013668], [2.9205, 1.716504, 2.302166], [2.927505, 5.095732, 4.597898], [1.467077, 4.244962, 6.92059], [1.460142, 2.559642, 4.60531], [0.00408, 1.710976, 6.92059], [5.858145, 5.091794, 4.604489], [4.397742, 4.24689, 6.916243], [4.396236, 2.559693, 4.604489], [2.931405, 1.710208, 6.920864], [2.939697, 5.088693, 9.220877], [1.484543, 4.249319, 11.562253], [1.478338, 2.549137, 9.229829], [0.00904, 1.693671, 11.562253], [5.874813, 5.088743, 9.222166], [4.411672, 4.238848, 11.513192], [4.407212, 2.546783, 9.222166], [2.963149, 1.69188, 11.570292]]}, "relaxed_by_dft_angstrom": {"symbols": ["Mo", "Ti", "Ti", "Ti", "Ti", "Ti", "Ti", "Ti", "Ti", "Ti", "Ti", "Ti", "Ti", "Ti", "Ti", "Ti", "Ti", "Ti", "Ti", "Ti", "Ti", "Ti", "Ti", "Ti"], "cell": [[5.86, 0.0, 0.0], [2.93, 5.074909, 0.0], [-1.465, 0.845818, 13.884]], "positions": [[0.00561, 0.016144, -0.02815], [7.345969, 4.25473, 2.286359], [1.46976, 2.554089, -0.01359], [5.865067, 1.689731, 2.286359], [2.93519, 0.015785, -0.01295], [4.383844, 4.254914, 2.287128], [4.40071, 2.554141, -0.01295], [2.934661, 1.708328, 2.300917], [2.935227, 5.091274, 4.594113], [1.468925, 4.246334, 6.906531], [1.468836, 2.554623, 4.609383], [0.003815, 1.70869, 6.906531], [5.864768, 5.089937, 4.608185], [4.401064, 4.244972, 6.909889], [4.401155, 2.554885, 4.608185], [2.936383, 1.707334, 6.906866], [2.931303, 5.09354, 9.226603], [1.471001, 4.235272, 11.559158], [1.470449, 2.553691, 9.238609], [0.014433, 1.712423, 11.559158], [5.868802, 5.093421, 9.232966], [4.399465, 4.245896, 11.541293], [4.400155, 2.54965, 9.232966], [2.926415, 1.713089, 11.56042]]}}, {"cell": "close-packed stack, one Mo in layer 2 from a fault", "k_mesh": [11, 11, 5], "energy_eV": -62566.95481200417, "stress_GPa": [[-0.7922, 0.0097, 0.001], [0.0097, 1.6232, -0.3016], [0.001, -0.3016, -1.4124]], "total_site_moment_bohr_magnetons": 0.0, "start_made_by": "relaxation in the learned potential PET-MAD", "start_angstrom": {"symbols": ["Ti", "Mo", "Ti", "Ti", "Ti", "Ti", "Ti", "Ti", "Ti", "Ti", "Ti", "Ti", "Ti", "Ti", "Ti", "Ti", "Ti", "Ti", "Ti", "Ti", "Ti", "Ti", "Ti", "Ti"], "cell": [[5.86, 0.0, 0.0], [2.93, 5.074909, 0.0], [-1.465, 0.845818, 13.884]], "positions": [[-0.020292, -0.15298, 0.079055], [7.323369, 4.695669, 2.311845], [1.472027, 2.38767, -0.096312], [5.889358, 2.012629, 2.276895], [2.963889, -0.156083, 0.080663], [4.395971, 4.443956, 2.331418], [4.40077, 2.394064, -0.020271], [2.89601, 2.011639, 2.276862], [2.917106, 5.113658, 4.569513], [1.466111, 4.23258, 6.904829], [1.465963, 2.587223, 4.634557], [0.006567, 1.689741, 6.915218], [5.873894, 5.11434, 4.570012], [4.397092, 4.228281, 6.909945], [4.395948, 2.554953, 4.592056], [2.927425, 1.689391, 6.918147], [2.942473, 5.034584, 9.199539], [1.481, 4.162718, 11.523536], [1.476966, 2.490627, 9.226952], [0.013785, 1.605008, 11.556039], [5.867699, 5.037604, 9.207241], [4.405017, 4.161597, 11.524052], [4.402977, 2.492247, 9.216939], [2.941897, 1.611773, 11.585246]]}, "relaxed_by_dft_angstrom": {"symbols": ["Ti", "Mo", "Ti", "Ti", "Ti", "Ti", "Ti", "Ti", "Ti", "Ti", "Ti", "Ti", "Ti", "Ti", "Ti", "Ti", "Ti", "Ti", "Ti", "Ti", "Ti", "Ti", "Ti", "Ti"], "cell": [[5.86, 0.0, 0.0], [2.93, 5.074909, 0.0], [-1.465, 0.845818, 13.884]], "positions": [[0.001261, -0.063561, 0.029619], [7.327082, 4.646158, 2.318144], [1.470407, 2.471547, -0.063756], [5.888717, 1.926343, 2.296255], [2.940049, -0.061019, 0.030245], [4.401571, 4.375916, 2.306638], [4.400342, 2.454452, -0.024636], [2.909873, 1.929437, 2.295856], [2.934682, 5.064223, 4.585371], [1.469935, 4.224519, 6.883346], [1.469702, 2.558836, 4.630401], [0.011667, 1.677782, 6.910922], [5.865891, 5.066705, 4.585381], [4.400511, 4.206249, 6.891364], [4.400503, 2.492953, 4.622634], [2.928585, 1.679797, 6.910129], [2.938734, 5.048733, 9.21555], [1.473193, 4.19962, 11.53193], [1.468679, 2.507584, 9.232345], [0.003626, 1.641138, 11.565902], [5.862104, 5.047165, 9.214828], [4.397165, 4.198692, 11.53416], [4.402039, 2.505165, 9.230659], [2.936704, 1.644455, 11.560687]]}}, {"cell": "close-packed stack, one Mo in layer 3 from a fault", "k_mesh": [11, 11, 5], "energy_eV": -62566.86608075089, "stress_GPa": [[0.9113, 1.0305, -0.0074], [1.0305, -0.2463, -0.0043], [-0.0074, -0.0043, -1.5075]], "total_site_moment_bohr_magnetons": 0.0, "start_made_by": "relaxation in the learned potential PET-MAD", "start_angstrom": {"symbols": ["Ti", "Ti", "Ti", "Ti", "Ti", "Ti", "Ti", "Ti", "Mo", "Ti", "Ti", "Ti", "Ti", "Ti", "Ti", "Ti", "Ti", "Ti", "Ti", "Ti", "Ti", "Ti", "Ti", "Ti"], "cell": [[5.86, 0.0, 0.0], [2.93, 5.074909, 0.0], [-1.465, 0.845818, 13.884]], "positions": [[-0.032841, -0.010026, 0.01956], [7.320676, 4.245643, 2.264816], [1.408977, 2.529448, -0.001098], [5.823962, 1.676289, 2.369677], [2.893054, -0.021015, -0.008554], [4.365258, 4.251833, 2.352417], [4.348302, 2.524575, 0.014001], [2.876761, 1.685724, 2.322614], [3.316671, 5.299072, 4.613595], [1.459076, 4.232563, 6.954356], [1.639691, 2.696362, 4.608188], [-0.039547, 1.666754, 6.859221], [6.111903, 5.193331, 4.608554], [4.363076, 4.23795, 6.877196], [4.499015, 2.645323, 4.61161], [2.873996, 1.673617, 6.903617], [2.896202, 5.064968, 9.201824], [1.417545, 4.201244, 11.543001], [1.414813, 2.523079, 9.212926], [-0.052786, 1.676087, 11.509787], [5.822954, 5.05509, 9.214986], [4.342007, 4.196531, 11.518079], [4.350423, 2.523253, 9.2024], [2.883807, 1.675203, 11.521205]]}, "relaxed_by_dft_angstrom": {"symbols": ["Ti", "Ti", "Ti", "Ti", "Ti", "Ti", "Ti", "Ti", "Mo", "Ti", "Ti", "Ti", "Ti", "Ti", "Ti", "Ti", "Ti", "Ti", "Ti", "Ti", "Ti", "Ti", "Ti", "Ti"], "cell": [[5.86, 0.0, 0.0], [2.93, 5.074909, 0.0], [-1.465, 0.845818, 13.884]], "positions": [[-0.012442, 0.008956, 0.014769], [7.310213, 4.236479, 2.281428], [1.426269, 2.53611, -0.018566], [5.810545, 1.678646, 2.345582], [2.898981, -0.011863, -0.025098], [4.347819, 4.215485, 2.343287], [4.369127, 2.532759, -0.002576], [2.858166, 1.664675, 2.295766], [3.232549, 5.259169, 4.62464], [1.474232, 4.247741, 6.925573], [1.593033, 2.658728, 4.61099], [-0.025839, 1.691054, 6.876703], [6.020423, 5.147239, 4.610862], [4.372097, 4.227089, 6.878061], [4.449133, 2.583831, 4.615608], [2.875802, 1.673922, 6.909464], [2.92047, 5.082482, 9.197675], [1.445972, 4.23268, 11.550817], [1.448537, 2.548903, 9.222045], [-0.016933, 1.697637, 11.532371], [5.848602, 5.074233, 9.22139], [4.374547, 4.227726, 11.53149], [4.371547, 2.537721, 9.207434], [2.910144, 1.691498, 11.544261]]}}], "run_times": ["r²SCAN lattice constants in the DFT code (2 atoms): 86 s on 16 vCPUs (Intel Xeon).", "r²SCAN equation of state in the DFT code (2 atoms): 23 s on 16 vCPUs (Intel Xeon).", "vibrations with the learned potential PET-MAD (96 atoms): 45 s on 16 vCPUs (AMD EPYC).", "search for sites, and vibrations, with the learned potential PET-MAD (96 atoms): 91 s on 16 vCPUs (AMD EPYC).", "r²SCAN relaxation, 7 runs (24 to 96 atoms): 23 to 1,135 s each on 16 vCPUs (AMD EPYC, Intel Xeon).", "r²SCAN relaxation (24 atoms): 325 s on 60 vCPUs (AMD EPYC).", "search for states of lower symmetry with the learned potential PET-MAD (24 atoms): 33 s on 16 vCPUs (AMD EPYC)."]}